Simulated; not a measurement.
{"formula": "SrC2", "space_group": "I4/mmm", "property": "relaxed structure and ground state", "method": {"name": "PBE0", "program": "dft", "in_general": "The crystal is relaxed with density functional theory in a plane-wave PAW code, using PBE0, a hybrid functional with a quarter of exact exchange, with spin. DFT starts from a learned potential's guess (PET-MAD or PET-OMat) where that lies near the starting structure, and from the starting structure too where the guess goes far. A few collinear magnetic orders are tried wherever a moment survives, and the relaxation keeps the starting symmetry unless such an order lowers it. All this is at 0 K, for perfectly ordered crystals, without zero-point energy, spin–orbit coupling, a Hubbard U or long-range dispersion forces. Here r²SCAN relaxes each crystal first and searches its magnetic orders. PBE0 then relaxes it again on a coarser k-mesh, and its energy is corrected to the usual mesh by the change that r²SCAN shows between the two. In HSE06, where we tested it, that leaves an error of about 2 meV per atom in an insulator, and up to 20 in a metal. Where both functionals give a crystal no moments and a gap of over 0.15 eV, and r²SCAN shows that the coarser mesh displaces its structure, that is corrected in the same way."}, "structure": {"cell": {"a": 4.107, "c": 6.788}, "sites": [["Sr", "2a", 0, 0, 0], ["C", "4e", 0, 0, 0.408]], "relaxed_in": "PBE0", "starting_structure": "a calculated one from the Materials Project", "before_relaxation": {"space_group": "I4/mmm", "cell": {"a": 4.098, "c": 6.813}, "sites": [["Sr", "2a", 0, 0, 0], ["C", "4e", 0, 0, 0.4079]]}}, "values": {"volume_Å3_per_atom": 19.08, "density_g_per_cm3": 3.24, "formation_energy_eV_per_atom": -0.031, "band_gap_eV": 3.71, "least_direct_gap_eV": 4.57, "magnetic_order": "none"}, "notes_on_the_results": {"notes": ["Relaxed SrC₂: space group I4/mmm, 3 atoms in the primitive cell, 19.08 Å³ per atom, 3.24 g/cm³", "Neighbours: Sr has 10 C (2 at 2.77 and 8 at 2.97 Å). C has 1 C at 1.25 Å and 5 Sr (1 at 2.77 and 4 at 2.97 Å).", "Formation energy: −0.031 eV per atom, from fcc Sr (space group Fm-3m) and graphite (space group P6_3/mmc).", "Magnetism: no moments.", "r²SCAN had relaxed the crystal to 19.08 Å³ per atom.", "Band gap (PBE0): 3.71 eV, indirect, from a point near k = (0.01, 0, 0.77) to the zone-boundary point k = (0.5, 0.5, 0). The least direct gap is 4.57 eV, at the zone-boundary point k = (0.5, 0.5, 0). On this structure r²SCAN's gap is 2.02 eV, and its least direct gap is 2.82 eV. Here k is in the reciprocal axes of the conventional cell."]}, "run_times": {"this_calculation": ["r²SCAN single point, 4 runs (3 atoms): from 2 s (5×5×5 k-mesh) to 5 s (9×9×9 k-mesh) on 4 vCPUs (Intel Xeon), summing to 15 s.", "r²SCAN relaxation (3 atoms, 144 k-points, 5 steps): 4 s on 4 vCPUs (Intel Xeon).", "PBE0 relaxation (3 atoms, 5×5×5 k-mesh, 4 steps): 14 s on 16 vCPUs (Intel Xeon).", "r²SCAN single point with band energies, 3 runs (3 atoms, 144 k-points): from 2 s (bands at 102 k-points) to 4 s (bands at 16 k-points) on 4 vCPUs (Intel Xeon), summing to 8 s.", "PBE0 single point with band energies (3 atoms, 6×6×6 k-mesh, bands at 2 k-points): 11 s on 16 vCPUs (Intel Xeon).", "Together these used 8.5 vCPU-minutes."]}}